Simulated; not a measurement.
{"property": "core-level binding energies and their shifts (XPS)", "surface": "hydroxylated α-Al₂O₃(0001), with 15.3 bridging OH per nm²", "species": "Si2Cl6 (hexachlorodisilane), adsorbed whole. 1 of its Si is bonded to 1 O of the surface. It accepts 6 hydrogen bonds. Within the slab 1 Al–O and 1 O–H bonds opened and 1 O–H bond formed.", "structure_from": "r²SCAN+rVV10 in our DFT code relaxed it, after a search with a learned potential. It's the lowest structure found in which the adsorbate stays whole, and its reactions, which may lead lower, weren't searched for. In that functional it lies at -0.93 eV from the clean slab and the free adsorbate.", "series": ["Core levels after adsorption of Si2Cl6 on hydroxylated crystalline oxides, changing the oxide", "Core levels after adsorption of Si2Cl6 on the metals, nitrides and oxides that meet in selective deposition, changing the surface", "Core levels after adsorption of Si2Cl6 on α-Al₂O₃(0001), changing how the surface is ended"], "slab": "The slab was cut from the bulk crystal, with 4 Al–O₃–Al layers, of which the lowest is held. Each outer Al was replaced by three H. Its back is bare and relaxed. Here its cell has 49 Al, 84 O, 21 H, 2 Si and 6 Cl in all, on 1.37 nm², which makes 0.73 of the added species per nm².", "definition": "A binding energy is the energy that takes one electron out of that atom's core shell, with the other electrons relaxed and the nuclei held, as in the main line of an X-ray photoelectron spectrum (XPS). It counts from the clean face's vacuum level, with the substrate's own lines held where they are on the clean face, as spectra are aligned in practice. A measured spectrum counts from the sample's Fermi level, and so lies several eV lower, so it's the distances between the lines here, the substrate's included, that compare with one. A shift is this line less the other, so that a positive one is a higher binding energy. Its initial-state part is the change in the depth of the shell's Kohn–Sham level without a hole, and its final-state part is the rest, which is negative where the hole is better screened. Satellites, multiplets and vibrations are left out.", "method": "Plane-wave PAW DFT in VASP 6.6.1, in r²SCAN, HSE06 and PBEsol, all on that one structure, with a cutoff of 450 eV, real-space projectors, Gaussian smearing of 0.05 eV, the Γ point, and the Coulomb kernel cut off across the vacuum. The PAW files are Al_GW, O, H, Si_GW and Cl_GW. Each energy is the difference of two self-consistent total energies, with and without the hole (ΔSCF). The hole is spherical and has no spin, and the rest of the core is frozen. The runs have no spin. The electron leaves the slab. Our own classical correction turns the thin slab, with a hole in every cell, into a thick solid with one hole. It treats the hole as a charge in a layered dielectric (after Komsa and Pasquarello, Phys. Rev. Lett. 110, 095505, 2013), whose permittivity is the slab's own answer to a field in r²SCAN. With a hole the bands' fillings are held, with few or no empty bands, so VASP's warnings of too few bands and of their order are expected. The energy is minimised until a step gains under 3 meV, or for at most 16 steps (twice, if those still gain over 30), in PBEsol from the ground state's orbitals, and then in each other functional from the last one's. That aims at the state which grows out of the ground state, though where the hole pulls an empty level down, electrons can drift into it. Charges are Bader's, from critic2, and count the hole's own. They're only a rough guide to a shift, since a hole makes its atom's basin swell, and the border between two atoms of one element moves easily. So a species' gain of Bader electrons overstates what the hole draws from the slab, most of all where its atom is bonded to the surface. A bond here is a distance within about 0.4 Å of the sum of two covalent radii.", "scale": "The calculation gives only differences, so each functional is made to match one measured line of each element, which no shift depends on: Si 2p3/2 at 107.1 eV in SiH4 gas (our estimate from the 107.3 eV that Ozaki et al., 2016 give for Si 2p, which we take for the doublet's centre); Cl 2p3/2 at 207.39 eV in HCl gas (as given by Beach, 1985); O 1s at 539.9 eV in H2O gas (as given by Ozaki et al., 2016); Al 2p3/2 at 72.7 eV from the Fermi level in aluminium (as given by Preobrajenski et al., 2021), with HSE06 made to match r²SCAN on AlCl3 gas instead. ", "known_errors": "Our lab check was on OH, water and small molecules on oxides, half of them on TiO₂. r²SCAN missed 14 measured shifts between two lines of one element in one sample by 0.30 eV on average, or 11% of their mean size (HSE06 by 0.31 eV and PBEsol by 0.29 eV), and by 1.1 at most, and had the right sign in 14 of the 14 of 0.2 eV or more. It missed 4 distances between lines of unlike elements by 0.34 eV on average, or 0.16% (HSE06 by 0.26 eV and PBEsol by 0.53 eV), and by 0.5 at most. That met our own marks. It had no case like this one, with such a species on this sort of substrate, so these values' errors may be larger. The scale of Al is set in a metallic crystal, and carries over to other materials less well. On such scales r²SCAN's binding energies of gases were off from measurements by -0.1 to +0.1 eV for Sn, -1.2 to -0.3 eV for Ti, -1.1 to -0.3 eV for Cr, +0.3 to +0.4 eV for Fe and +0.2 to +0.9 eV for Co (at most 0.3%), and no other element was tested. A distance between such a line and another element's has that error too, and shifts between like compounds should be surer. On the molecules by which we chose the PAW files, r²SCAN's shifts differed on average from those of all-electron PySCF, whose whole core relaxes, by 0.18 eV for Si (7%; 6 molecules; 0.11 eV in the final-state part alone), 0.09 eV for Cl (3%; 7 molecules; 0.03 eV in the final-state part alone), 0.03 eV for O (2%; 8 molecules; 0.05 eV in the final-state part alone) and 0.15 eV for Al (6%; 6 molecules; 0.09 eV in the final-state part alone). In tests on a few insulators and semiconductors, a line moved by 0.03 eV on average and 0.16 at most with the holes twice as far apart, at the same coverage (21 holes, in PBEsol); by 0.03 eV on average and 0.10 at most with a thicker slab (9 holes, in PBEsol); by 0.01 eV on average and 0.08 at most with a finer k-mesh (15 holes, in PBEsol); by 0.03 eV on average and 0.13 at most with a cutoff of 600 eV and exact projectors (9 holes, in r²SCAN). Between our thin slabs of one compound, the distance of the substrate's own lines from each other varies by up to about 0.4 eV (0.7 in SrTiO₃). No shift of a surface species from a free molecule was checked against measurements, and such a one also has the error of the face's vacuum level. The lines are for this coverage, and include the field of the species in the other cells. In three PBEsol tests outside metals, a quarter of the coverage moved a line by 0.14 to 0.37 eV, or 14 to 27% of the species' change to the vacuum level. A line also depends on its structure: bonds 0.02 Å shorter moved one molecule's Hf 4f by 0.22 eV.", "doubts_on_the_structure": ["It counts as whole, but has 1 Si–Cl bond stretched by over 18%, and so has gone part of the way to a reaction."], "substrate": {"about": "Its own lines are of a hole on one atom near the clean slab's middle, which is only 4 Å under its outermost atoms, moved by their initial-state shifts to the mean of that element's atoms there.", "binding_energy_eV": {"Al 2p3/2": {"r²SCAN": 77.52, "HSE06": 77.42, "PBEsol": 77.28}, "O 1s": {"r²SCAN": 534.24, "HSE06": 534.16, "PBEsol": 534.34}}, "standard_deviation_of_those_atoms'_levels_in_r²SCAN_eV": {"Al": 0.13, "O": 0.04}, "electronic_permittivity_in_the_slab's_middle_in_r²SCAN": 3.1, "change_of_the_vacuum_level_from_the_clean_face's_in_r²SCAN_eV": 1.72}, "lines": [{"line": "Si 2p3/2", "atom": "Si1", "which_is": "Si in Si2Cl6, bonded to 3 Cl and Si, and to O of the surface", "atoms_like_it_with_itself": 1, "bond_lengths_ang": {"Cl": [2.11, 2.32, 2.45], "Si": [2.36], "surface O": [1.61]}, "height_over_the_clean_face's_outermost_heavy_atom_ang": 2.1, "binding_energy_eV": {"r²SCAN": 106.23, "HSE06": 106.34, "PBEsol": 106.11}, "shifts": [{"from": "free Si2Cl6's Si bonded to 3 Cl and Si", "eV": {"r²SCAN": -2.95, "HSE06": -2.95, "PBEsol": -2.94}, "initial-state_part_in_r²SCAN_eV": -2.04, "final-state_part_in_r²SCAN_eV": -0.91}], "in_r²SCAN": {"bader_charge_without_and_with_the_hole_e": [2.37, 1.52], "species'_gain_of_bader_electrons_with_the_hole": 0.29, "correction_for_the_hole's_images_already_included_eV": 2.55}}, {"line": "Cl 2p3/2", "atom": "Cl2", "which_is": "Cl in Si2Cl6, bonded to Si", "atoms_like_it_with_itself": 2, "bond_lengths_ang": {"Si": [2.45]}, "hydrogen_bonds": ["accepted from O, 1.98 Å from the H", "accepted from O, 2.09 Å from the H"], "height_over_the_clean_face's_outermost_heavy_atom_ang": 2.6, "binding_energy_eV": {"r²SCAN": 202.19, "HSE06": 202.12, "PBEsol": 202.28}, "shifts": [{"from": "free Si2Cl6's Cl bonded to Si", "eV": {"r²SCAN": -4.27, "HSE06": -4.34, "PBEsol": -4.14}, "initial-state_part_in_r²SCAN_eV": -3.01, "final-state_part_in_r²SCAN_eV": -1.26}], "in_r²SCAN": {"bader_charge_without_and_with_the_hole_e": [-0.7, 0.01], "species'_gain_of_bader_electrons_with_the_hole": 0.15, "range_of_the_like_atoms'_initial-state_shifts_from_this_one_eV": [0.0, 0.3], "correction_for_the_hole's_images_already_included_eV": 2.53}}, {"line": "Cl 2p3/2", "atom": "Cl3", "which_is": "Cl in Si2Cl6, bonded to Si", "atoms_like_it_with_itself": 4, "bond_lengths_ang": {"Si": [2.06]}, "height_over_the_clean_face's_outermost_heavy_atom_ang": 3.2, "binding_energy_eV": {"r²SCAN": 203.66, "HSE06": 203.63, "PBEsol": 203.65}, "shifts": [{"from": "free Si2Cl6's Cl bonded to Si", "eV": {"r²SCAN": -2.79, "HSE06": -2.83, "PBEsol": -2.77}, "initial-state_part_in_r²SCAN_eV": -1.94, "final-state_part_in_r²SCAN_eV": -0.85}], "in_r²SCAN": {"bader_charge_without_and_with_the_hole_e": [-0.74, 0.0], "species'_gain_of_bader_electrons_with_the_hole": 0.09, "range_of_the_like_atoms'_initial-state_shifts_from_this_one_eV": [-0.27, 0.11], "correction_for_the_hole's_images_already_included_eV": 2.64}}, {"line": "Si 2p3/2", "atom": "Si4", "which_is": "Si in Si2Cl6, bonded to 3 Cl and Si", "atoms_like_it_with_itself": 1, "bond_lengths_ang": {"Cl": [2.03, 2.06, 2.07], "Si": [2.36]}, "height_over_the_clean_face's_outermost_heavy_atom_ang": 3.4, "binding_energy_eV": {"r²SCAN": 106.44, "HSE06": 106.53, "PBEsol": 106.34}, "shifts": [{"from": "free Si2Cl6's Si bonded to 3 Cl and Si", "eV": {"r²SCAN": -2.74, "HSE06": -2.77, "PBEsol": -2.71}, "initial-state_part_in_r²SCAN_eV": -1.87, "final-state_part_in_r²SCAN_eV": -0.87}], "in_r²SCAN": {"bader_charge_without_and_with_the_hole_e": [2.01, 1.35], "species'_gain_of_bader_electrons_with_the_hole": 0.13, "correction_for_the_hole's_images_already_included_eV": 2.65}}, {"line": "O 1s", "atom": "O5", "which_is": "surface O bonded to Al, and to Si of the species", "atoms_like_it_with_itself": 1, "bond_lengths_ang": {"Al": [1.88], "species Si": [1.61]}, "height_over_the_clean_face's_outermost_heavy_atom_ang": 0.5, "binding_energy_eV": {"r²SCAN": 534.71, "HSE06": 534.62, "PBEsol": 534.78}, "shifts": [{"from": "the substrate's own line", "eV": {"r²SCAN": 0.47, "HSE06": 0.46, "PBEsol": 0.43}, "initial-state_part_in_r²SCAN_eV": 0.59, "final-state_part_in_r²SCAN_eV": -0.12}], "in_r²SCAN": {"bader_charge_without_and_with_the_hole_e": [-1.61, -0.93], "correction_for_the_hole's_images_already_included_eV": 2.42}}, {"line": "O 1s", "atom": "O6", "which_is": "surface O bonded to 2 H and 2 Al", "atoms_like_it_with_itself": 1, "bond_lengths_ang": {"H": [1.0, 1.01], "Al": [1.91, 2.15]}, "hydrogen_bonds": ["donated to Cl, 1.98 Å from the H", "donated to O, 1.71 Å from the H"], "height_over_the_clean_face's_outermost_heavy_atom_ang": 0.0, "binding_energy_eV": {"r²SCAN": 537.65, "HSE06": 537.59, "PBEsol": 537.52}, "shifts": [{"from": "the substrate's own line", "eV": {"r²SCAN": 3.41, "HSE06": 3.43, "PBEsol": 3.18}, "initial-state_part_in_r²SCAN_eV": 2.7, "final-state_part_in_r²SCAN_eV": 0.71}], "in_r²SCAN": {"bader_charge_without_and_with_the_hole_e": [-1.49, -0.96], "correction_for_the_hole's_images_already_included_eV": 2.33}}], "agreement_of_the_functionals": {"shifts_whose_sign_they_agree_on": 6, "shifts_whose_sign_they_disagree_on": 0, "their_mean_span": "0.10 eV, or 4% of the shifts' mean size"}, "clean_face's_top_atoms'_binding_energies_in_r²SCAN_eV": ["O bonded to H and 2 Al, 0.0 Å deep: 535.89", "O bonded to 4 Al, 2.2 Å deep: 534.48"], "structure": {"about": "In Å, with z along the outward normal. The atoms with lines are numbered, and the rest of the species and the slab's nearest atoms follow.", "cell_ang": [[12.576, 0.0, 0.0], [-6.288, 10.891, 0.0], [0.0, 0.0, 23.0]], "atoms": ["Si1 0.00 0.00 0.00", "Cl2 2.29 -0.72 0.49", "Cl3 -2.49 -2.56 1.06", "Si4 -0.56 -1.87 1.33", "O5 0.00 -0.11 -1.61", "O6 2.68 0.64 -2.08", "Cl -2.13 0.74 0.52", "Cl 0.68 1.85 0.76", "Cl 0.55 -3.56 0.93", "Cl -0.31 -1.36 3.28", "H 2.78 0.28 -1.15", "H 1.83 1.17 -2.10", "Al 0.30 -1.46 -2.89", "Al 3.95 1.69 -3.04", "H -2.57 -0.13 -1.28", "H 2.13 -1.82 -1.28", "H -1.74 1.87 -1.24", "Al 3.01 -1.03 -3.40", "H 1.06 2.87 -1.25", "H -0.43 -2.99 -1.28", "Al -1.58 0.61 -3.39", "O 2.53 2.10 -4.25", "O 1.00 2.67 -2.19", "O 4.16 0.19 -4.25", "O 3.52 3.18 -2.13", "O 4.35 -1.46 -2.15", "O -0.81 -2.65 -2.09", "O 1.89 -1.96 -2.21", "O 1.41 -0.49 -4.20", "O -2.66 -0.39 -2.21", "O -1.69 2.02 -2.19", "O 5.42 1.15 -2.16", "H 5.11 -0.85 -2.10", "O -1.05 -0.98 -4.18"]}, "run_times": ["the ground state of a slab in VASP, in PBEsol and then r²SCAN and then HSE06, with its answer to a field (162 atoms): 1,779 s on 16 vCPUs (AMD EPYC).", "a core hole of a slab in VASP, in PBEsol and then r²SCAN and then HSE06, 6 runs (162 atoms): 855 to 1,437 s each on 16 vCPUs (AMD EPYC, Intel Xeon)."]}